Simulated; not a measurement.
{"formula": "Cs3RbAu2P2", "space_group": "Pm", "property": "electric field gradients and quadrupole couplings", "method": {"name": "r²SCAN+rVV10", "program": "dft", "known_error": "These runs use's own PAW data, which differ from the ground state's."}, "notes": ["The gradients are for atoms at rest. Vzz is the tensor's principal value of largest size. A coupling is the size of eQVzz/h, for the isotope's tabulated quadrupole moment Q (Stone, IAEA, INDC(NDS)-0833, 2021). A site's number counts its element's sites in the structure's order.", "Spin–orbit coupling is left out, which can move the gradients at and beside Au. In our tests it moved some heavy elements' by next to nothing, and Bi's in Bi₂Se₃ by over half."], "caution": "The crystal's structure or ground state is in some doubt; see the notes after the results.", "structure": {"cell": {"a": 6.683, "b": 6.459, "c": 6.463, "beta": 109.11}, "sites": [["Cs", "1a", 0, 0, 0], ["Cs", "1a", 0.3375, 0, 0.6488], ["Cs", "1b", 0.6483, 0.5, 0.9298], ["Rb", "1b", 0.3167, 0.5, 0.2767], ["Au", "2c", 0.82, 0.2495, 0.4641], ["P", "1a", 0.5819, 0, 0.2368], ["P", "1b", 0.0652, 0.5, 0.6798]], "relaxed_in": "r²SCAN+rVV10", "starting_structure": "a calculated one from the Open Quantum Materials Database"}, "values": {"sites": {"Cs1": {"Vzz_1e21_V_per_m2": -9.15, "asymmetry": 0.61, "isotope": "133Cs", "quadrupole_coupling_size_MHz": 0.759, "highest_NQR_line_MHz": 0.156}, "Cs2": {"Vzz_1e21_V_per_m2": -6.75, "asymmetry": 0.42, "isotope": "133Cs", "quadrupole_coupling_size_MHz": 0.56, "highest_NQR_line_MHz": 0.118}, "Cs3": {"Vzz_1e21_V_per_m2": -7.54, "asymmetry": 0.63, "isotope": "133Cs", "quadrupole_coupling_size_MHz": 0.625, "highest_NQR_line_MHz": 0.128}, "Rb": {"Vzz_1e21_V_per_m2": -2.8, "asymmetry": 0.64, "isotope": "87Rb", "quadrupole_coupling_size_MHz": 9.04, "highest_NQR_line_MHz": 4.82}, "Au": {"Vzz_1e21_V_per_m2": -60.5, "asymmetry": 0.04, "Vzz_axis": "towards a neighbouring P", "isotope": "197Au", "quadrupole_coupling_size_MHz": 801, "highest_NQR_line_MHz": 400}, "P1": {"Vzz_1e21_V_per_m2": -4.38, "asymmetry": 0.41}, "P2": {"Vzz_1e21_V_per_m2": -3.1, "asymmetry": 0.27}}}, "ground_state": {"method": "r²SCAN+rVV10", "program": "dft", "energy_above_hull_meV_per_atom": 5, "magnetic_order": "none"}, "notes_on_the_results": {"notes": ["Among the atoms of Au, Vzz lies along 2 different directions.", "By Löwdin's projections in the DFT code, Au's d orbitals hold 9.65 electrons, and dxy + dx²−y² − (dxz + dyz)/2 − dz² is +0.19, with z along the axis of Vzz. These counts move charge from anions to cations, so they compare only between sites with like neighbours, and to about 0.03 electron. A positive imbalance makes Vzz more positive, but uneven p orbitals, which aren't counted, often outweigh it.", "The gradient at Au is less sure than the known error says. Those of linear gold(I) were 11 to 38% too small, and those of square-planar gold(III) up to 1.9 mm/s off, most of all where the measured one is near zero.", "The remaining notes are on the crystal's structure and ground state.", "At its size, the gap in r²SCAN+rVV10 is typically 20 to 40% too narrow, by our tests, and can be under half the real one."]}, "run_times": {"this_property": ["r²SCAN+rVV10 single point with electric field gradients (8 atoms, 150 k-points): 27 s on 4 vCPUs (Intel Xeon).", "r²SCAN+rVV10 single point (8 atoms, 150 k-points): 25 s on 4 vCPUs (AMD EPYC).", "Together these used 3.5 vCPU-minutes."]}}